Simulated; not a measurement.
{"formula": "HfTi2Ni3PdAs4", "space_group": "Pm", "property": "orbital make-up of the electronic states", "method": {"name": "r²SCAN, with Löwdin's projections of the states", "program": "our DFT code", "known_error": "In our tests on 61 crystals, our DFT code and VASP agreed within 0.05 eV on a centre and 1 point on a share nine times in ten, but another choice of orbitals often changes a share by 10 to 60% of itself, and typically moves a centre by 0.1 eV, or by 0.3 for an early metal's d and 0.7 for a metal's p."}, "notes": ["Our DFT code projects the states on free atoms' orbitals, made orthogonal by Löwdin's method, and our own script averages over energy, so counts and shares are approximate.", "A shell's centre is the mean energy of the middle 80% of its filled states, over all its element's atoms, and its marks are the means around their 10% and 90% points. Its count includes its share of the bonds, so a formally empty shell has one too.", "Energies are from the Fermi level, and states are counted down to −12 eV, or −17 for Hf 5d, Ti 3d, As 4s and As 4p. A shell may have gaps between its marks, so its centre is a mean and needn't be a level. Weight in a distant band can pull a mark far out, and the centre too.", "Densities of states are of both spins, and are converged to about 5%, except beside narrow peaks and in dips. Those at the Fermi level are averaged over about 0.1 eV, so beside a steep edge they take in its tail.", "The rest of the states lies in shells that aren't named, such as most elements' outer s, or in no orbital, as between the atoms. Most metals' empty p shells aren't projected on, so their neighbours' counts and shares take in part of that weight.", "These states are calculated without spin–orbit coupling, which would split Hf 5d."], "values": {"filled_shells": {"Hf 5d": {"electrons_per_atom": 3.2, "centre_eV": -3.41, "lower_mark_eV": null, "upper_mark_eV": -0.9}, "Ti 3d": {"electrons_per_atom": 2.9, "centre_eV": -2.31, "lower_mark_eV": -6.2, "upper_mark_eV": -0.6}, "Ni 3d": {"electrons_per_atom": 8.9, "centre_eV": -2.36, "lower_mark_eV": -4.2, "upper_mark_eV": -1.1}, "Pd 4d": {"electrons_per_atom": 9.1, "centre_eV": -4.18, "lower_mark_eV": -6.0, "upper_mark_eV": -2.0}, "As 4s": {"electrons_per_atom": 1.6, "centre_eV": -12.32, "lower_mark_eV": -13.2, "upper_mark_eV": -8.0}, "As 4p": {"electrons_per_atom": 3.8, "centre_eV": -4.5, "lower_mark_eV": -6.7, "upper_mark_eV": -1.5}}, "states_at_the_fermi_level_per_eV_per_atom": 0.18, "mean_states_per_eV_per_atom_in_ranges_from_the_fermi_level": {"−1.5 to 0 eV": 0.63, "−0.3 to 0 eV": 0.17, "0 to 0.3 eV": 0.58, "0 to 1.5 eV": 0.72}, "shares_at_the_fermi_level_percent": {"Ti 3d": 42, "Ni 3d": 26, "As 4p": 14, "Hf 5d": 10, "Pd 4d": 4, "As 4s": 1, "the rest": 4}, "states_at_the_fermi_level_per_eV_per_atom_of_its_element": {"Hf 5d": 0.2, "Ti 3d": 0.42, "Ni 3d": 0.17, "Pd 4d": 0.073, "As 4s": 0.005, "As 4p": 0.069}}, "structure": {"cell": {"a": 6.271, "b": 3.762, "c": 7.183, "beta": 90.73}, "sites": [["Hf", "1a", 0, 0, 0], ["Ti", "1b", 0.0693, 0.5, 0.6213], ["Ti", "1b", 0.5606, 0.5, 0.4879], ["Ni", "1a", 0.9033, 0, 0.3679], ["Ni", "1b", 0.1521, 0.5, 0.2574], ["Ni", "1b", 0.6842, 0.5, 0.868], ["Pd", "1a", 0.3885, 0, 0.7491], ["As", "1a", 0.2862, 0, 0.4086], ["As", "1a", 0.7841, 0, 0.6745], ["As", "1b", 0.3013, 0.5, 0.9549], ["As", "1b", 0.7622, 0.5, 0.1915]], "relaxed_in": "r²SCAN", "starting_structure": "a calculated one from the Open Quantum Materials Database"}, "ground_state": {"method": "r²SCAN", "program": "our DFT code", "energy_above_hull_meV_per_atom": 20, "magnetic_order": "none"}, "notes_on_the_results": {"notes": ["Part of Hf 5d lies far down, among the s bands, which pull its lower mark down to −9.0 eV, so that isn't given as a value.", "Within 1.5 eV of the Fermi level the density of states, per eV and atom and averaged over about 0.1 eV, is highest (1.05) at −0.75 eV. Within 1.5 eV of the Fermi level it is lowest (0.15) at −0.05 eV."]}, "run_times": {"this_property": ["Our DFT code, r²SCAN single point with density of states (11 atoms, 300 k-points, 1,782-point k-mesh for the density of states): 98 s on 16 vCPUs (AMD EPYC)."]}}